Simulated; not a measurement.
{"formula": "BaWO4", "space_group": "Cmcm", "property": "Seebeck coefficient against doping and temperature", "of": {"carriers": "electrons"}, "method": {"name": "Boltzmann equation at a constant relaxation time, on r²SCAN's bands with spin–orbit coupling", "program": "The DFT code and BoltzTraP2 26.3.1", "known_error": "In our only tests with gaps over 1 eV in r²SCAN, on three oxides and TiCoSb, whose gaps reach 2.2 eV, it fell short of all 14 measured coefficients, typically by a third."}, "notes": ["BoltzTraP2 interpolated the bands from 247 k-points that symmetry leaves distinct, and misses further points near the edges by about 1 meV.", "Each mass is that of one parabolic band with as many electrons and the same conductivity or Seebeck coefficient.", "The values without an axis are for grains of all orientations side by side.", "While one sign of carrier conducts, the coefficient depends on how the relaxation time changes with energy, and not on its length. The second set of values has scattering in proportion to the density of states, which in doped crystals missed measurements by more, nearly always falling short, and sometimes had the wrong sign.", "Doping only moves the Fermi level in the static crystal's bands, which is crude at 10²¹ per cm³. Phonon drag and polarons are left out, and whether the crystal can be so doped or so heated isn't calculated.", "The remaining notes are on the crystal's structure and ground state.", "The gap in r²SCAN is typically 20 to 30% too narrow, by our tests."], "caution": "Some of these results are doubtful; see the notes after them.", "structure": {"cell": {"a": 3.955, "b": 14.457, "c": 5.939}, "sites": [["Ba", "4c", 0, 0.3605, 0.25], ["W", "4c", 0, 0.0953, 0.25], ["O", "4a", 0, 0, 0], ["O", "4c", 0, 0.5821, 0.25], ["O", "8f", 0, 0.1815, 0.0312]], "relaxed_in": "r²SCAN", "starting_structure": "a calculated one from the Materials Project"}, "values": {"net_doping_per_cm3": [1e+18, 1e+19, 1e+20, 1e+21], "seebeck_coefficient_microvolt_per_K": {"300 K": [-460, -267, -109, -65], "600 K": [-587, -392, -216, -110], "900 K": [-679, -482, -294, -147]}, "seebeck_coefficient_with_scattering_by_density_of_states_microvolt_per_K": {"300 K": [-398, -206, -50, -6], "600 K": [-494, -297, -115, -19], "900 K": [-565, -368, -178, -51]}, "seebeck_coefficient_by_axis_microvolt_per_K": {"a": {"300 K": [-465, -272, -114, -73], "600 K": [-600, -404, -229, -126], "900 K": [-699, -502, -315, -168]}, "b": {"300 K": [-458, -265, -108, -57], "600 K": [-580, -384, -207, -87], "900 K": [-658, -460, -271, -111]}, "c": {"300 K": [-453, -260, -99, -52], "600 K": [-567, -370, -192, -84], "900 K": [-646, -449, -261, -112]}}, "conductivity_over_relaxation_time_1e18_per_ohm_m_s": {"300 K": [0.035, 0.34, 3.0, 18], "600 K": [0.027, 0.27, 2.4, 17], "900 K": [0.021, 0.21, 2.0, 16]}, "conductivity_over_relaxation_time_by_axis_1e18_per_ohm_m_s": {"a": {"300 K": [0.052, 0.51, 4.6, 30], "600 K": [0.043, 0.42, 3.9, 30], "900 K": [0.036, 0.36, 3.5, 30]}, "b": {"300 K": [0.027, 0.26, 2.3, 13], "600 K": [0.02, 0.2, 1.8, 11], "900 K": [0.015, 0.15, 1.4, 9.7]}, "c": {"300 K": [0.026, 0.26, 2.1, 9.5], "600 K": [0.018, 0.18, 1.6, 8.5], "900 K": [0.013, 0.12, 1.2, 7.5]}}, "fermi_level_above_the_conduction_band_bottom_eV": {"300 K": [-0.07, -0.01, 0.08, 0.25], "600 K": [-0.22, -0.1, 0.04, 0.23], "900 K": [-0.4, -0.22, -0.03, 0.2]}, "conductivity_mass_in_electron_masses": {"300 K": [0.81, 0.82, 0.94, 1.6], "600 K": [1.0, 1.1, 1.2, 1.7], "900 K": [1.3, 1.3, 1.4, 1.8]}, "seebeck_mass_in_electron_masses": {"300 K": [0.77, 0.78, 0.86, 2.2], "600 K": [1.0, 1.0, 1.2, 2.0], "900 K": [1.4, 1.4, 1.5, 2.0]}, "highest_power_factor_over_relaxation_time_1e10_W_per_m_K2_s": {"300 K": 7.5, "600 K": 20, "900 K": 34}, "doping_at_that_power_factor_per_cm3": {"300 K": 1e+21, "600 K": 1e+21, "900 K": 1e+21}, "seebeck_coefficient_at_that_power_factor_microvolt_per_K": {"300 K": -66, "600 K": -110, "900 K": -147}, "with_a_coefficient_of_at_least_100_microvolt_per_K": {"highest_power_factor_over_relaxation_time_1e10_W_per_m_K2_s": {"300 K": 3.6}, "doping_at_that_power_factor_per_cm3": {"300 K": 8e+19}, "seebeck_coefficient_at_that_power_factor_microvolt_per_K": {"300 K": -121}}, "gap_of_these_bands_eV": 2.47}, "ground_state": {"method": "r²SCAN", "program": "dft", "energy_above_hull_meV_per_atom": 109, "magnetic_order": "none"}, "notes_on_the_results": {"notes": ["The bands have a gap of 2.47 eV, against a gap of 2.53 eV without spin–orbit coupling.", "Within 0.3 eV of their bottom, the conduction bands have minima at Γ (one valley) and at the zone-boundary point k = (0, 1, 0.5) (one valley, 0.24 eV higher). Here k is in the reciprocal axes of the conventional cell. Valleys with a barrier of under 15 meV between them count as one.", "The highest power factor is sought among the dopings of 10¹⁷ to 10²¹ per cm³ that give the coefficient the carriers' own sign, and leave the Fermi level within 0.5 eV of the gap. At 600 and 900 K it is still rising at one of those limits. At 300 K its coefficient is under 100 μV/K in size, so the carriers' own conduction of heat would leave a poor thermoelectric.", "The remaining notes are on the crystal's structure and ground state.", "The crystal lies 109 meV per atom above another structure of this formula, one from the Materials Project in space group I4_1/a."]}, "run_times": {"this_property": ["r²SCAN+SOC single point with band energies, 3 runs (12 atoms, 48 k-points): from 8 s (bands at 25 k-points) to 34 s (bands at 207 k-points) on 16 vCPUs, summing to 66 s.", "BoltzTraP2, band interpolation and Boltzmann transport (12 atoms, 12 bands, 247 irreducible k-points): 6 s on 4 vCPUs (Intel Xeon).", "BoltzTraP2, band interpolation and search for valleys (12 atoms, 12 bands, 247 irreducible k-points): 3 s on 4 vCPUs (Intel Xeon).", "Together these used 18 vCPU-minutes."]}}